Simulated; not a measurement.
{"formula": "C18H14F4N2O2", "space_group": "P-1", "property": "spin–orbit splittings at the band edges", "method": {"name": "r²SCAN with spin–orbit coupling", "program": "dft", "known_error": "In our tests on 11 semiconductors with no atom heavier than tellurium, r²SCAN's split-off energies were typically 5% under the measured ones (in Carrier and Wei, arXiv:cond-mat/0403409), while its gaps are usually too narrow, and its spin splittings have had only one test against measurement (Sakano et al., arXiv:1205.3005)."}, "notes": ["The bands, and so the gap, were made self-consistent with spin–orbit coupling, with no atom moved.", "The crystal has an inversion, which with time reversal keeps every level twofold, so no band's spins are split.", "Coordinates of k are in the reciprocal axes of the conventional cell.", "The remaining notes are on the crystal's structure and ground state.", "In a crystal of molecules, the gap in r²SCAN+rVV10 was typically 35 to 45% narrower than by G₀W₀ in our tests."], "structure": {"cell": {"a": 6.084, "b": 7.36, "c": 8.913, "alpha": 87.63, "beta": 75.53, "gamma": 71.25}, "sites": [["C", "2i", 0.0079, 0.31, 0.2816], ["C", "2i", 0.0591, 0.2299, 0.4183], ["C", "2i", 0.0746, 0.8929, 0.4882], ["C", "2i", 0.13, 0.4298, 0.2037], ["C", "2i", 0.2416, 0.268, 0.4667], ["C", "2i", 0.3568, 0.3861, 0.38], ["C", "2i", 0.3504, 0.027, 0.9031], ["C", "2i", 0.3779, 0.8734, 0.9995], ["C", "2i", 0.47, 0.1606, 0.901], ["H", "2i", 0.0879, 0.4992, 0.1001], ["H", "2i", 0.1287, 0.7171, 0.7634], ["H", "2i", 0.1186, 0.8513, 0.3653], ["H", "2i", 0.2429, 0.8715, 0.5202], ["H", "2i", 0.2886, 0.2119, 0.5729], ["H", "2i", 0.4991, 0.4194, 0.4141], ["H", "2i", 0.4557, 0.6101, 0.1925], ["O", "2i", 0.4292, 0.3123, 0.8117], ["N", "2i", 0.3015, 0.4687, 0.252], ["F", "2i", 0.2031, 0.0476, 0.8087], ["F", "2i", 0.2605, 0.7483, 0.9931]], "relaxed_in": "r²SCAN+rVV10", "starting_structure": "a measured one from the Crystallography Open Database"}, "values": {"r²SCAN_gap_without_the_coupling_eV": 2.89, "r²SCAN_gap_with_the_coupling_eV": 2.89, "valence_top_at": "zone-boundary point k = (0.5, 0.5, 0)", "conduction_bottom_at": "zone-boundary point k = (0.5, 0, 0)", "valence_spin_splitting_meV": 0, "valence_spin_splitting_coefficient_α_eV_Å": 0, "conduction_spin_splitting_meV": 0, "conduction_spin_splitting_coefficient_α_eV_Å": 0}, "ground_state": {"method": "r²SCAN+rVV10", "program": "dft", "energy_above_hull_meV_per_atom": 322, "magnetic_order": "none"}, "notes_on_the_results": {"notes": ["Without the coupling, neither edge is a threefold level that lies clear of the other bands, so no split-off energy is given.", "The remaining notes are on the crystal's structure and ground state.", "Its volume ends 5% smaller than in the measured structure from which it began. The calculation leaves out thermal and zero-point expansion."]}, "run_times": {"this_property": ["r²SCAN single point, 2 runs (40 atoms): 16 s (32 k-points) and 19 s (120 k-points) on 16 vCPUs.", "r²SCAN single point with band energies, 3 runs (40 atoms, 32 k-points): from 9 s (bands at 15 k-points) to 16 s (bands at 131 k-points) on 16 vCPUs, summing to 37 s.", "r²SCAN+SOC single point with band energies (40 atoms, 32 k-points, with a search for the band edges over many further k-points): 25 s on 16 vCPUs (AMD EPYC).", "Together these used 26 vCPU-minutes."]}}